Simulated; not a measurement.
{"formula": "Tl3Cu2PdF9", "space_group": "C2", "property": "relaxed structure and formation energy", "method": {"name": "r²SCAN+U (U = 3 eV on Cu)", "program": "our DFT code", "known_error": "On oxides, oxysalts and halides of mono- and divalent Cu in our tests, each left out of the fit of its elements' energies, it missed measured formation enthalpies by 0.02 eV per atom on average. Its competing phases and elements may have used any of our builds. Put on one zero, their energies agreed within 0.13 meV per atom in nine of ten, but about one magnetic run in fifty ended in another state."}, "notes": ["A learned potential took the relaxation's first steps, and DFT finished it. No distortion of lower symmetry was looked for, except any that an order of spins or orbitals brings, so the crystal may be unstable against one.", "The values with spin–orbit coupling rest on a further run, with no atom moved and the spins started along c. All the others leave it out. In our tests on six compounds, our DFT code and VASP differed by 0.01 eV per atom on average in the coupling's effect on the formation energy.", "The hull is built from a list of measured and predicted phases of these elements, in the same method. Most of those were relaxed by a learned potential and then loosely by DFT, which in a few left the potential's cell as it was.", "The energies of the metals with a U, and of O₂, F₂ and Cl₂, each have a shift that is fitted to measured formation enthalpies.", "A label such as Tl1 counts that element's sites, in the structure's order.", "Our list of phases has no other structure of this formula, so none was compared.", "Its gap is called direct or indirect in the zone of the magnetic cell, which is twice as large as the crystal's primitive cell and folds its bands.", "r²SCAN+U can choose the wrong magnetic order, or give one to a crystal that really has none.", "Where Cu is beyond divalent, the gap and the moments can be false: r²SCAN with a U gave both to LaCuO₃, whose films are paramagnetic metals (Wang et al., arXiv:2504.07369, 2025).", "With a U, an order of the d orbitals can distort a crystal far more than it really does."], "caution": "Some of these results are doubtful; see the notes after them.", "values": {"formation_energy_eV_per_atom": -1.842, "energy_above_hull_meV_per_atom": 13, "band_gap_eV": 1.72, "gap_is_direct": false, "least_direct_gap_eV": 1.84, "density_g_per_cm3": 7.67, "volume_Å3_per_atom": 14.69, "magnetic_order": "antiferromagnetic", "kind_of_order_is_decided_in_this_method": true, "net_moment_μB_per_formula_unit": 0.0, "formation_energy_with_spin_orbit_eV_per_atom": -1.803, "band_gap_with_spin_orbit_eV": 1.69, "dimensions_of_bonding": 3, "is_polar": true, "nearest_neighbours_Å": {"Cu–F": 1.89, "Pd–F": 2.13, "Tl–F": 2.81}, "neighbours": {"Tl1 and Tl2": "12 F at 2.81 to 3.08 Å [TlF₁₂ cuboctahedron]", "Cu": "6 F at 1.89 to 2.35 Å [CuF₆ octahedron, uneven bonds]", "Pd": "6 F (2 at 2.13, 2 at 2.17 and 2 at 2.23 Å) [PdF₆ octahedron]", "F1": "2 Cu at 1.99 Å (176° apart) and 4 Tl (1 at 2.97, 2 at 3.01 and 1 at 3.03 Å)", "F2": "1 Pd at 2.13 Å, 1 Cu at 2.21 Å (Pd–F–Cu 179°) and 4 Tl (1 at 2.85, 2 at 2.94 and 1 at 3.00 Å)", "F3 and F4": "1 Cu at 1.93 to 1.96 Å, 1 Pd at 2.17 to 2.23 Å (Cu–F–Pd 179 to 180°) and 4 Tl at 2.94 to 3.02 Å", "F5": "2 Cu at 1.89 and 2.35 Å (174° apart) and 4 Tl at 2.81 to 3.08 Å"}, "shortest_distances_of_other_pairs_Å": {"Tl–Cu": 3.56, "Tl–Pd": 3.59, "Cu–Cu": 3.97}, "lowest_mixture_of_other_formulas": [{"formula": "TlCuF3", "space_group": "I4/mcm", "share_of_atoms": 0.667, "formation_energy_eV_per_atom": -1.937, "structure_is_from": "our own calculations"}, {"formula": "TlPdF3", "space_group": "Pm-3m", "share_of_atoms": 0.333, "formation_energy_eV_per_atom": -1.69, "structure_is_from": "the Materials Project"}], "energy_above_that_mixture_meV_per_atom": 13}, "structure": {"cell": {"a": 10.113, "b": 6.002, "c": 7.268, "beta": 92.19}, "sites": [["Tl", "2a", 0, 0, 0], ["Tl", "4c", 0.1685, 0.4814, 0.6684], ["Cu", "4c", 0.1626, 0.4927, 0.1622], ["Pd", "2b", 0, 0.9716, 0.5], ["F", "2a", 0, 0.5054, 0], ["F", "4c", 0.0794, 0.2247, 0.3315], ["F", "4c", 0.0879, 0.715, 0.3184], ["F", "4c", 0.1782, 0.9849, 0.6765], ["F", "4c", 0.2387, 0.279, 0.0061]], "relaxed_in": "r²SCAN+U (U = 3 eV on Cu)", "before_relaxation": {"source": "a calculated one from the Alexandria database", "space_group": "P-3m1", "cell": {"a": 5.959, "c": 7.3}, "sites": [["Tl", "1a", 0, 0, 0], ["Tl", "2d", "1/3", "2/3", 0.3269], ["Cu", "2d", "1/3", "2/3", 0.8392], ["Pd", "1b", 0, 0, 0.5], ["F", "3e", 0.5, 0, 0], ["F", "6i", 0.1707, 0.8293, 0.6725]]}}, "notes_on_the_results": {"notes": ["The crystal's relaxation began in space group P-3m1 with 15 atoms in the primitive cell, and didn't keep that symmetry.", "Through its 12 F, Tl1 shares faces with 6 Tl, 6 Cu and 2 Pd, and corners with 12 Tl. Through its 12 F, Tl2 shares faces with 6 Tl, 5 Cu and 3 Pd, and corners with 12 Tl. Through its 6 F, Cu shares faces with 8 Tl, and corners with 3 Cu (Cu–F–Cu 174 to 176°) and 3 Pd. Through its 6 F, Pd shares faces with 8 Tl, and corners with 6 Cu.", "The formation energy is relative to hcp Tl, Cu's fitted energy, fcc Pd (ferromagnetic in r²SCAN, unlike the real metal; the moments lower that metal by about 10 meV per Pd atom) and F₂'s fitted energy.", "Occupations of the d shells' natural orbitals, out of 1 for each spin, with U = 3 eV on Cu: Cu, majority 1.00 × 3, 0.99, 0.98 and minority 1.00 × 3, 0.99, 0.24.", "The electrons with a U may settle in several states, and this is the lowest that a search found in this cell. The orbitals with a U have less symmetry than the starting structure, and the atoms were free to follow.", "The crystal has moments on Pd, which has no U, and in our tests on such compounds the gap in r²SCAN+U was typically a third of HSE06's."]}, "run_times": {"relaxation_and_ground_state": ["The learned potential PET-MAD, first guess at the structure, which DFT may not use (15 atoms): 19 s on 4 vCPUs (AMD EPYC).", "Our DFT code, r²SCAN+U single point (15 atoms, 4×4×4 k-mesh, spin-polarised): 56 s on 4 vCPUs (Intel Xeon).", "Our DFT code, r²SCAN+U search for the lowest filling of the orbitals, 3 runs (spin-polarised, light settings): from 56 s (30 atoms, 9 k-points) to 7.5 min (15 atoms, 18 k-points) on 4 vCPUs (Intel Xeon), summing to 9.8 min.", "Our DFT code, r²SCAN+U single point, 20 runs: from 17 s (15 atoms, 36 k-points, light settings) to 78 s (15 atoms, 4×4×4 k-mesh, spin-polarised) on 4 vCPUs (Intel Xeon), summing to 17 min.", "Our DFT code, r²SCAN+U single point, 5 runs (30 atoms, spin-polarised, light settings): from 20 s (25 k-points) to 44 s (18 k-points) on 16 vCPUs (Intel Xeon), summing to 2.6 min.", "Our DFT code, r²SCAN+U relaxation, 6 runs (spin-polarised): from 16 s (15 atoms, 48 k-points, 8 steps) to 1.9 min (30 atoms, 98 k-points, 2 steps) on 16 vCPUs, summing to 6.2 min.", "Our DFT code, r²SCAN+U single point with band energies, 3 runs (30 atoms, spin-polarised): from 28 s (16 k-points, bands at 9 k-points) to 1.7 min (98 k-points, bands at 15 k-points) on 16 vCPUs (Intel Xeon), summing to 3.5 min.", "Our DFT code, r²SCAN+U+SOC single point with band energies (30 atoms, 16 k-points, bands at 9 k-points): 77 s on 16 vCPUs (Intel Xeon).", "Together these used 5.5 vCPU-hours."]}}